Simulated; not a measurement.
{"formula": "Ba3Hf2O7", "space_group": "I4/mmm", "property": "point defect", "of": {"defect": "N on O's site", "site": ["O", "8g", 0, 0.5, 0.0958]}, "method": {"name": "r²SCAN supercell at one k-point, searched from several starting structures in PBEsol, relaxed in VASP, given its energies by single points in our DFT code, corrected for its size, and set against HSE06's band edges", "program": "VASP 6.6.1 for the supercells' structures, with our DFT code for their energies, our DFT code for the band edges and the permittivity, and pydefect 0.10.1 for the correction", "known_error": "Twenty-four acceptors' levels were 0.26 eV from measured ones on average, and mostly too deep; formation energies were 0.5 eV off for Schottky and Frenkel pairs, nearly all in halides, and a like calculation of neutral oxygen vacancies was 0.8 eV off. All those tests but the oxygen vacancies' had VASP's energies for the supercells, and not our DFT code's. The cells weren't relaxed again in our DFT code, which would usually change the energies only slightly. A capture's relaxation and emission peak are more sensitive to that."}, "notes": ["No charge more positive than +3 was calculated, though it may reach one, so a level may be missing, and the formation energy too high. Each charge's spin was chosen at a k-point that splits degenerate levels, and in PBEsol unless another came close there, so a higher one may be the true one. Only the nearest neighbours are listed, so longer bonds may be left out. HSE06 often makes so wide a gap too narrow, by a few tenths of an eV or, in the widest, by over 2 eV, so levels may lie further from one edge or both than is given, and one just inside the true gap may be missed. The edges' error also passes into the formation energies of charged states, and of those with a shallow or localised carrier.", "The remaining notes are on the crystal's structure and ground state.", "The gap in r²SCAN is typically 20 to 30% too narrow, by our tests."], "structure": {"cell": {"a": 4.174, "c": 21.815}, "sites": [["Ba", "2a", 0, 0, 0], ["Ba", "4e", 0, 0, 0.1861], ["Hf", "4e", 0, 0, 0.4032], ["O", "2b", 0, 0, 0.5], ["O", "4e", 0, 0, 0.3078], ["O", "8g", 0, 0.5, 0.0958]], "relaxed_in": "r²SCAN", "starting_structure": "a calculated one from the Materials Project"}, "values": {"host_band_gap_eV": 5.19, "stable_charges": null, "transition_levels": [{"charges": "+3/+2", "above_valence_band_eV": null, "below_conduction_band_eV": null}, {"charges": "+2/0", "above_valence_band_eV": null, "below_conduction_band_eV": null}, {"charges": "0/-1", "above_valence_band_eV": 2.04, "below_conduction_band_eV": 3.14}], "formation_energy_with_fermi_level_at_valence_band_top_eV": {"+3": null, "+2": null, "+1": null, "0": 1.84, "-1": 3.88}, "formation_energy_with_fermi_level_in_mid_gap_eV": 1.29, "growth_for_these_energies": {"favours_the_defect": "most", "chemical_potentials_from_elements_at_0_K_eV": {"N": -1.03, "O": -4.69}, "in_equilibrium_with": ["N₂ gas at 1000 K and 1 bar", "solid Ba₂HfO₄ from the Materials Project", "solid BaHfN₂ from the Materials Project"]}, "unpaired_electrons": {"+3": null, "+2": null, "0": 1, "-1": 0}, "capture_of_a_carrier": {"charge_before": 0, "captures": "electron", "zero_phonon_line_eV": 3.14, "relaxation_energy_eV": null, "mean_phonon_energy_meV": null, "huang_rhys_factor": null, "classical_barrier_to_nonradiative_capture_eV": null, "emission_peak_if_radiative_eV": null, "emission_width_at_300_K_eV": null}}, "ground_state": {"method": "r²SCAN", "program": "our DFT code", "energy_above_hull_meV_per_atom": 0, "magnetic_order": "none"}, "notes_on_the_results": {"notes": ["Charges from +3 to −1 were calculated, in a supercell of 108 atoms whose images lie 12.5 Å apart. There, at one mean-value k-point, away from Γ, VASP relaxed 19 defect structures with PBEsol, and then, with r²SCAN, the best at each charge that the defect held. A relaxation stops, often at its first step in the second functional, once it is predicted to gain under 4 meV more in the first or 8 meV in the second, and that gain is counted. One that runs out of steps may have up to 50 meV left. The size correction (after Kumagai and Oba) uses a static permittivity of 22 to 34 by axis. Of three sites it is on the one that is lowest at a charge of −1, by 0.16 and 0.24 eV in PBEsol. Its other charges were started only there, and on another site its levels may differ.", "Aligned by the mean electrostatic potential, HSE06's valence-band top lies 0.71 eV below r²SCAN's, and its conduction-band bottom 0.33 eV above r²SCAN's, whose gap is 4.14 eV with the supercell's settings. These values leave out spin–orbit coupling, which narrows the ground state's gap by 0.04 eV. Unless it is said below, a deep level stays put while those edges move, so its depth changes by that edge's shift.", "The formation energies and levels are from single points in our DFT code with r²SCAN, at the same k-point, on the structures that VASP relaxed: the perfect cell's and the defect's at charges of +3, +2, +1, 0 and −1. The elements' energies are our DFT code's too, as the chemical potentials are. The structures, the spins, the orbitals that decide which states count and the relaxation that follows a capture are VASP's. So are r²SCAN's own gap and band edges above.", "At a charge of −1, it has 2 Hf at 2.04 Å and 2 Ba at 2.84 Å, where O had 2 Hf at 2.09 Å and 2 Ba at 2.87 Å. At a charge of 0, with one unpaired electron and 67% of the atoms' spin on one N, it has 2 Hf at 2.14 Å and 4 Ba at 2.89 to 2.96 Å, where O had 2 Hf at 2.09 Å and 4 Ba at 2.87 to 2.95 Å. At a charge of +2, with one unpaired electron and 82% of the atoms' spin on one N and one O, it has 1 O at 1.38 Å, 2 Hf at 2.20 to 2.28 Å and 2 Ba at 3.04 Å, where O had 2 Hf at 2.09 Å and 2 Ba at 2.87 Å, and one O atom has moved 1.4 Å towards the defect's site. At a charge of +3, with two unpaired electrons and 80% of the atoms' spin on one N and one O, it has 1 O at 1.29 Å, where O had 2 Hf at 2.09 Å and 2 Ba at 2.87 Å (of which 2 Ba are now 3.26 Å away and 2 Hf are now 2.34 to 2.36 Å away), and lies 0.5 Å off the site, and one O atom has moved 1.3 Å towards the defect's site.", "At a charge of 0 the defect can capture an electron from the conduction-band bottom, which frees 3.14 eV. The energy that the atoms then give to phonons is too sensitive to the small forces that were left on the initial structure, so it isn't given, and nor is what follows from it. Any error in HSE06's gap passes into these energies.", "N₂ and O₂ are taken as no richer than at 1000 K and 1 bar, and all else is at 0 K. With the Fermi level near enough to the valence-band top, or less than 1.30 eV below the conduction-band bottom, its energy is below zero, so it would form until it had pushed the Fermi level back.", "With two or more holes, this defect may have a lower structure than the search found, since the atoms around it can then bond or move in more ways than were tried. So the values that this is likeliest to change aren't given, and the others are for the structures that were found."]}, "run_times": {"this_property": ["Our DFT code, r²SCAN single point, 7 runs: from 14 s (12 atoms, 64 k-points) to 3.0 min (108 atoms, 1 k-point, spin-polarised, charged cell) on 4 vCPUs, summing to 14 min.", "Our DFT code, HSE06 single point with band energies (12 atoms, 25 k-points, bands at 5 k-points): 24 s on 16 vCPUs (AMD EPYC).", "Our DFT code, r²SCAN single point with band energies (12 atoms, 147 k-points, bands at 4 k-points): 14 s on 4 vCPUs (Intel Xeon Platinum 8488C).", "Our DFT code, r²SCAN DFPT Γ-point phonons, permittivity and Born charges with their ground state (12 atoms, 64 k-points, further k-points of its own for the field's response): 27 s on 16 vCPUs (Intel Xeon).", "pydefect, finite-size charge corrections, 23 runs: 2 to 5 s each on 4 vCPUs, summing to 63 s.", "Its runs, timed or not, include those on the perfect crystal, and any on an element, but not those behind its hull of competing phases."]}}